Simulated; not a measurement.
{"formula": "SrMg2I6", "space_group": "C2/m", "property": "relaxed structure and formation energy", "method": {"name": "r²SCAN+rVV10", "program": "our DFT code", "known_error": "On layered crystals in our tests, it missed measured formation enthalpies by 0.08 eV per atom and volumes by 1.9% on average. Its competing phases and elements may have used any of our builds. Put on one zero, their energies agreed within 0.13 meV per atom in nine of ten, but about one magnetic run in fifty ended in another state."}, "notes": ["The values with spin–orbit coupling rest on a further run, with no atom moved. All the others leave it out. In our tests on six compounds, our DFT code and VASP differed by 0.01 eV per atom on average in the coupling's effect on the formation energy.", "The hull is built from a list of measured and predicted phases of these elements, in the same method. Most of those were relaxed by a learned potential and then loosely by DFT, which in a few left the potential's cell as it was.", "A label such as I1 counts that element's sites, in the structure's order.", "The formation energy is relative to fcc Sr (ferromagnetic in r²SCAN+rVV10, unlike the real metal; the moments lower that metal by about 8 meV per Sr atom), hcp Mg and solid I₂.", "The gap of a halide in r²SCAN+rVV10 is typically 25 to 35% too narrow, by our tests.", "With spin–orbit coupling a gap in r²SCAN+rVV10 is usually too narrow, so it needn't be nearer the real one than the gap without."], "values": {"formation_energy_eV_per_atom": -1.432, "energy_above_hull_meV_per_atom": 31, "cohesive_energy_eV_per_atom": 3.02, "band_gap_eV": 3.89, "gap_is_direct": true, "least_direct_gap_eV": 3.89, "density_g_per_cm3": 4.33, "volume_Å3_per_atom": 38.24, "magnetic_order": "none", "formation_energy_with_spin_orbit_eV_per_atom": -1.414, "band_gap_with_spin_orbit_eV": 3.58, "least_direct_gap_with_spin_orbit_eV": 3.58, "dimensions_of_bonding": 2, "is_polar": false, "nearest_neighbours_Å": {"Mg–I": 2.91, "Sr–I": 3.23}, "neighbours": {"Sr": "6 I (4 at 3.23 and 2 at 3.25 Å) [SrI₆ octahedron, angles 83 to 97°]", "Mg": "6 I at 2.91 to 2.97 Å [MgI₆ octahedron, angles 87 to 93°]", "I1": "2 Mg at 2.97 Å and 1 Sr at 3.25 Å", "I2": "3 Mg (1 at 2.91 and 2 at 2.96 Å)", "I3": "1 Mg at 2.94 Å and 2 Sr at 3.23 Å"}, "lowest_mixture_of_other_formulas": [{"formula": "MgI2", "space_group": "P-3m1", "share_of_atoms": 0.667, "formation_energy_eV_per_atom": -1.223, "structure_is_from": "the Materials Project"}, {"formula": "SrI2", "space_group": "Pnma", "share_of_atoms": 0.333, "formation_energy_eV_per_atom": -1.944, "structure_is_from": "the Materials Project"}], "energy_above_that_mixture_meV_per_atom": 31}, "structure": {"cell": {"a": 18.396, "b": 4.317, "c": 8.849, "beta": 101.6}, "sites": [["Sr", "2a", 0, 0, 0], ["Mg", "4i", 0.3294, 0, 0.6575], ["I", "4i", 0.1794, 0, 0.1167], ["I", "4i", 0.168, 0, 0.5711], ["I", "4i", 0.4924, 0, 0.7264]], "relaxed_in": "r²SCAN+rVV10", "before_relaxation": {"source": "a calculated one from the Alexandria database", "space_group": "C2/m", "cell": {"a": 19.98, "b": 4.347, "c": 9.554, "beta": 107.47}, "sites": [["Sr", "2a", 0, 0, 0], ["Mg", "4i", 0.3281, 0, 0.6578], ["I", "4i", 0.1725, 0, 0.1276], ["I", "4i", 0.1745, 0, 0.5585], ["I", "4i", 0.4843, 0, 0.7372]]}}, "notes_on_the_results": {"notes": ["DFT reaches this structure both by itself and after a learned potential has taken the relaxation's first steps. No distortion of lower symmetry was looked for, except any that an order of spins or orbitals brings, so the crystal may be unstable against one.", "Through its 6 I, Sr shares edges with 2 Sr and 4 Mg. Through its 6 I, Mg shares edges with 2 Sr and 4 Mg.", "The strongest bonds, judged by their lengths, form layers, and the shortest contact between those is I–I at 4.07 Å.", "Another structure of this formula, one built by analogy in space group C2/c, lies 48 meV per atom above the crystal.", "No moments survive from a start with parallel spins.", "The band gap is direct, at Γ."]}, "run_times": {"relaxation_and_ground_state": ["The learned potential PET-MAD, first guess at the structure, which DFT may not use (9 atoms): 23 s on 4 vCPUs (Intel Xeon).", "Our DFT code, r²SCAN+rVV10 single point, 3 runs (9 atoms): from 10 s (25 k-points) to 17 s (24 k-points, spin-polarised) on 4 vCPUs (Intel Xeon), summing to 44 s.", "Our DFT code, r²SCAN+rVV10 relaxation, 3 runs (9 atoms): from 16 s (15 k-points, 5 steps) to 23 s (24 k-points, 6 steps) on 4 vCPUs (Intel Xeon), summing to 57 s.", "Our DFT code, r²SCAN+rVV10 relaxation (9 atoms, 120 k-points, 2 steps): 13 s on 16 vCPUs (Intel Xeon).", "Our DFT code, r²SCAN+rVV10 single point with band energies (9 atoms, 36 k-points, bands at 64 k-points): 12 s on 16 vCPUs (Intel Xeon).", "Our DFT code, r²SCAN+rVV10 single point with band energies (9 atoms, 36 k-points, bands at 5 k-points): 13 s on 4 vCPUs (Intel Xeon).", "Our DFT code, r²SCAN+rVV10+SOC single point with band energies, 2 runs (9 atoms, 25 k-points): 7 s (bands at 10 k-points) and 26 s (with a search for the band edges over many further k-points) on 16 vCPUs (Intel Xeon).", "Together these used 25 vCPU-minutes."]}}